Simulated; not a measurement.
{"material": "amorphous La₀.₈Be₀.₂O₁.₀₂N₀.₂₅ on monolayer WS₂", "family": "amorphous insulators on monolayer channels", "design": {"channel": "WS2", "host": "La", "guest": "Be", "share": 0.2, "nitrogen": 0.2}, "what": "one periodic stack of amorphous La₀.₈Be₀.₂O₁.₀₂N₀.₂₅ and monolayer WS₂, with two interfaces", "formula": "Be10La39W12H8N13O53S24", "method": "A stack is periodic, with one perfect trigonal prismatic sheet of 12 formula units between the two faces of a film of the insulator. The film was melted and quenched alone by the learned potential PET-MAD, with every mass set to 25 u, and four hydrogens on each face, which extra anions balance (two H₂O in an oxide). Restraints kept it within 21 Å, the anions apart, and each hydrogen on an anion near its face. That potential, with D3's dispersion, laid the sheet on the film and set the stack's height. Then r²SCAN+rVV10 relaxed its atoms for up to about eight steps at Γ, and r²SCAN at one other k-point lined up the sheet and the film's middle by the potentials at their atoms. The insulator's edges are medians over 6 cells of the glass alone, which PET-MAD quenched and r²SCAN relaxed. They are from PBE0 with 1/ε∞ of exact exchange, in one snapshot of PET-MAD's zero-point and 300 K vibrations. The sheet is cut from the 2H crystal, as r²SCAN+rVV10 relaxes that. Its edges are the free sheet's in HSE06, each moved as spin–orbit coupling moves r²SCAN's. The code is our DFT code, but for the crystal, the spin–orbit shifts and the glass's ε∞, which are VASP's.", "check_against_measurements": {"summary": "This method failed its check, against 20 barriers for holes by photoemission on MoS₂ and WS₂ of one or more layers. A change of insulator was 1.31 eV off (root mean square), where 0.5 was allowed and predicting no change gives 1.28. The values were 1.0 eV off, and the worst, one each of TiO₂ and ZnO, 2.5 eV. Three changes of channel on silica were 0.95 eV off, against 0.57. Six conduction edges by internal photoemission were from 0.4 eV too low to 1.4 eV too high. These figures are from before hydrogen was tethered to the anions in the melt. The channel's gap, which the barrier for electrons subtracts, is unchecked, as are the density, the permittivity and the bonds.", "properties": {}}, "caveats": ["The barriers rest on the dipoles of the film's faces, which the potential and the assumed amount of hydrogen set, and the standard errors leave that out. The potential feels no long-range field, and nothing keeps a film unpolarised. So a stack's barriers are for the film's middle, between faces whose own can differ by 2 eV. An insulator that is grown on a sheet may meet it quite differently, and its screening of the sheet's gap isn't included.", "A stack has a gap if r²SCAN gives it over 0.3 eV at its one k-point. The others are averaged in, and the mean is unsound if they are the majority.", "By our own rule, a cell is partly crystallised if its cations' strongest Bragg peak is over half a perfect crystal's. Glassy ones have 0.15 to 0.4 of it, and some lie between.", "The hybrid's gaps of these glasses can miss those of real films by about 2 eV either way. Silica's is 9.9 eV against a measured 8.9 (Afanas'ev and Stesmans, 2000).", "The quick quench leaves defects in some films, such as molecules of water, or silicon with under four anions."], "this_stack": {"electron_barrier_ev": null, "hole_barrier_ev": null, "r2scan_gap_at_one_k_point_ev": 0.128}, "mean_of_all_stacks": {"electron_barrier_ev": null, "hole_barrier_ev": null, "percent_with_a_gap": 6.25}, "partly_crystallised": false, "strongest_bragg_peak_of_the_cations": 0.207, "closest_pair_across_without_hydrogen": {"atoms": "S–N", "angstrom": 2.96}, "hydrogens_on_no_anion": 0, "oxygens_with_two_or_more_hydrogens": 0, "quench_ps": 15.9, "structure_from_learned_potential": {"lattice_angstrom": [[10.97, 0.0, 0.0], [-5.485, 9.5, 0.0], [0.0, 0.0, 25.828]], "sites_fractional": [["W", 0.1626, 0.6392, 0.0531], ["S", 0.8307, 0.3082, 0.9913], ["S", 0.829, 0.3089, 0.1126], ["W", 0.3302, 0.9748, 0.0525], ["S", 0.9984, 0.6429, 0.9918], ["S", 0.996, 0.642, 0.1128], ["W", 0.1649, 0.143, 0.0532], ["S", 0.8306, 0.809, 0.9919], ["S", 0.8312, 0.8093, 0.1132], ["W", 0.3305, 0.4748, 0.0537], ["S", 0.9975, 0.1422, 0.9925], ["S", 0.9974, 0.1423, 0.1134], ["W", 0.4988, 0.8076, 0.0534], ["S", 0.1636, 0.474, 0.9926], ["S", 0.1631, 0.4744, 0.1142], ["W", 0.4972, 0.3093, 0.0528], ["S", 0.1633, 0.9765, 0.9925], ["S", 0.1643, 0.9743, 0.1133], ["W", 0.665, 0.6422, 0.0531], ["S", 0.3304, 0.3097, 0.9927], ["S", 0.3317, 0.3087, 0.1141], ["W", 0.8306, 0.9754, 0.0526], ["S", 0.4987, 0.6415, 0.9936], ["S", 0.498, 0.6415, 0.1141], ["W", 0.6634, 0.1415, 0.0518], ["S", 0.3311, 0.8043, 0.994], ["S", 0.3307, 0.808, 0.1124], ["W", 0.8299, 0.4752, 0.052], ["S", 0.4967, 0.1417, 0.9917], ["S", 0.4964, 0.1416, 0.1122], ["W", 0.9974, 0.8093, 0.0525], ["S", 0.6636, 0.4759, 0.992], ["S", 0.6647, 0.4759, 0.1132], ["W", 0.997, 0.3086, 0.0528], ["S", 0.6632, 0.9736, 0.9919], ["S", 0.6636, 0.9757, 0.113], ["Be", 0.9714, 0.3251, 0.5065], ["O", 0.0016, 0.436, 0.5618], ["La", 0.0322, 0.3982, 0.7327], ["Be", 0.4165, 0.3312, 0.6324], ["O", 0.0635, 0.2533, 0.5117], ["N", 0.5466, 0.4395, 0.5957], ["La", 0.812, 0.5426, 0.2533], ["O", 0.822, 0.7816, 0.3212], ["La", 0.3004, 0.0045, 0.5951], ["N", 0.3224, 0.7477, 0.4237], ["La", 0.4315, 0.5918, 0.2964], ["N", 0.9912, 0.4337, 0.4528], ["La", 0.7994, 0.209, 0.6075], ["La", 0.5868, 0.1066, 0.2269], ["O", 0.5692, 0.8732, 0.516], ["La", 0.7999, 0.9799, 0.3612], ["O", 0.1983, 0.4796, 0.3398], ["O", 0.6129, 0.8492, 0.3042], ["La", 0.8073, 0.4398, 0.5014], ["O", 0.7974, 0.2041, 0.5151], ["La", 0.7505, 0.6318, 0.3886], ["N", 0.0543, 0.619, 0.7096], ["La", 0.8045, 0.2325, 0.838], ["La", 0.4225, 0.2721, 0.2863], ["N", 0.0237, 0.5168, 0.2401], ["La", 0.4309, 0.3108, 0.5044], ["N", 0.726, 0.9636, 0.6216], ["O", 0.3168, 0.0544, 0.4999], ["O", 0.5851, 0.035, 0.8587], ["O", 0.0184, 0.2653, 0.6577], ["O", 0.9493, 0.9013, 0.5314], ["La", 0.1097, 0.3022, 0.4143], ["La", 0.6549, 0.356, 0.7199], ["O", 0.6254, 0.623, 0.2319], ["La", 0.7438, 0.0098, 0.7191], ["La", 0.1528, 0.6541, 0.8681], ["O", 0.9757, 0.0552, 0.2858], ["La", 0.4405, 0.9035, 0.3382], ["Be", 0.9835, 0.0811, 0.8082], ["O", 0.9175, 0.2334, 0.3499], ["O", 0.6283, 0.5401, 0.4945], ["O", 0.2782, 0.2087, 0.3654], ["O", 0.4394, 0.9612, 0.6502], ["Be", 0.7163, 0.5372, 0.6272], ["O", 0.3283, 0.5792, 0.6549], ["O", 0.0092, 0.76, 0.8362], ["La", 0.3094, 0.8137, 0.7219], ["O", 0.198, 0.7951, 0.3106], ["O", 0.3017, 0.9078, 0.8975], ["O", 0.3536, 0.4017, 0.4395], ["O", 0.2746, 0.2205, 0.6069], ["O", 0.6413, 0.0366, 0.4073], ["N", 0.5353, 0.8036, 0.7404], ["O", 0.1186, 0.2061, 0.7789], ["O", 0.2705, 0.0444, 0.24], ["La", 0.1607, 0.1206, 0.7006], ["La", 0.8201, 0.9977, 0.4982], ["La", 0.0805, 0.9303, 0.3152], ["O", 0.4205, 0.8746, 0.2404], ["O", 0.351, 0.2373, 0.8702], ["O", 0.4972, 0.5415, 0.7986], ["O", 0.8181, 0.1233, 0.221], ["O", 0.7501, 0.7415, 0.8333], ["O", 0.7323, 0.5207, 0.7832], ["O", 0.9831, 0.0552, 0.4266], ["N", 0.8102, 0.6415, 0.5773], ["O", 0.0897, 0.88, 0.6397], ["La", 0.192, 0.3901, 0.5895], ["La", 0.2251, 0.9992, 0.8327], ["O", 0.5596, 0.2007, 0.563], ["La", 0.1011, 0.9405, 0.456], ["O", 0.7177, 0.8082, 0.4316], ["O", 0.2073, 0.965, 0.7447], ["La", 0.4714, 0.7925, 0.6003], ["La", 0.5315, 0.051, 0.4815], ["La", 0.9354, 0.7319, 0.7471], ["N", 0.5177, 0.4808, 0.3496], ["La", 0.7281, 0.268, 0.3719], ["Be", 0.6589, 0.5908, 0.8111], ["La", 0.7998, 0.8749, 0.238], ["O", 0.9869, 0.6973, 0.4963], ["O", 0.6205, 0.3329, 0.2307], ["La", 0.5473, 0.798, 0.8316], ["Be", 0.6144, 0.33, 0.5977], ["O", 0.6104, 0.2875, 0.4514], ["La", 0.4824, 0.6681, 0.4572], ["O", 0.0219, 0.7881, 0.3907], ["O", 0.2421, 0.7719, 0.5769], ["N", 0.7515, 0.3958, 0.6347], ["La", 0.2786, 0.3936, 0.8402], ["La", 0.867, 0.858, 0.6256], ["La", 0.1897, 0.7743, 0.2217], ["La", 0.5051, 0.5875, 0.7078], ["O", 0.0531, 0.4175, 0.8275], ["Be", 0.909, 0.8244, 0.8474], ["La", 0.015, 0.6242, 0.6209], ["Be", 0.3909, 0.3613, 0.385], ["Be", 0.908, 0.7437, 0.5324], ["Be", 0.6524, 0.5585, 0.5533], ["O", 0.3425, 0.5816, 0.5345], ["O", 0.4198, 0.3242, 0.6929], ["La", 0.0603, 0.3104, 0.2723], ["N", 0.5451, 0.1346, 0.3142], ["O", 0.9759, 0.7943, 0.2367], ["O", 0.2965, 0.3823, 0.2545], ["O", 0.0081, 0.9869, 0.845], ["O", 0.7338, 0.6271, 0.6794], ["La", 0.0903, 0.607, 0.3678], ["La", 0.1785, 0.6474, 0.4976], ["O", 0.8343, 0.0619, 0.808], ["O", 0.3002, 0.791, 0.808], ["O", 0.9222, 0.9429, 0.7134], ["N", 0.3457, 0.6112, 0.8794], ["N", 0.7876, 0.2541, 0.7486], ["O", 0.843, 0.5059, 0.3416], ["H", 0.5779, 0.5739, 0.2007], ["H", 0.006, 0.4762, 0.2031], ["H", 0.2222, 0.0623, 0.2124], ["H", 0.8485, 0.1507, 0.1858], ["H", 0.4972, 0.005, 0.8773], ["H", 0.4016, 0.2492, 0.902], ["H", 0.3745, 0.6075, 0.9167], ["H", 0.2967, 0.9394, 0.9317]]}, "structure_after_r2scan": {"lattice_angstrom": [[10.97, 0.0, 0.0], [-5.485, 9.5, 0.0], [0.0, 0.0, 25.828]], "sites_fractional": [["W", 0.1338, 0.5872, 0.0496], ["S", 0.8009, 0.2559, 0.9884], ["S", 0.7999, 0.2578, 0.1094], ["W", 0.3, 0.9213, 0.0497], ["S", 0.9682, 0.59, 0.9885], ["S", 0.9668, 0.59, 0.11], ["W", 0.1349, 0.0899, 0.0499], ["S", 0.8004, 0.7561, 0.9886], ["S", 0.802, 0.7573, 0.1104], ["W", 0.2999, 0.4229, 0.0508], ["S", 0.9684, 0.0898, 0.9886], ["S", 0.968, 0.0885, 0.1102], ["W", 0.4679, 0.7554, 0.05], ["S", 0.135, 0.422, 0.9886], ["S", 0.1326, 0.4216, 0.1113], ["W", 0.4686, 0.2585, 0.0503], ["S", 0.1345, 0.9238, 0.9887], ["S", 0.1337, 0.9224, 0.1102], ["W", 0.635, 0.5894, 0.0501], ["S", 0.3007, 0.2576, 0.9899], ["S", 0.3009, 0.2563, 0.1114], ["W", 0.8008, 0.9231, 0.0492], ["S", 0.4675, 0.5874, 0.9906], ["S", 0.4681, 0.5897, 0.1113], ["W", 0.634, 0.0887, 0.0494], ["S", 0.301, 0.7534, 0.9894], ["S", 0.3003, 0.7534, 0.11], ["W", 0.8, 0.4236, 0.0491], ["S", 0.4682, 0.0914, 0.9896], ["S", 0.4668, 0.0892, 0.1102], ["W", 0.9679, 0.757, 0.0492], ["S", 0.6338, 0.4237, 0.9885], ["S", 0.6356, 0.4243, 0.1108], ["W", 0.9679, 0.2562, 0.0497], ["S", 0.6333, 0.9215, 0.9885], ["S", 0.6347, 0.9229, 0.1107], ["Be", 0.9785, 0.3404, 0.5098], ["O", 0.0087, 0.4504, 0.5642], ["La", 0.0473, 0.4256, 0.7323], ["Be", 0.4208, 0.3457, 0.6356], ["O", 0.07, 0.267, 0.5145], ["N", 0.552, 0.4589, 0.5999], ["La", 0.825, 0.5662, 0.2574], ["O", 0.8296, 0.7946, 0.3212], ["La", 0.3138, 0.0248, 0.5963], ["N", 0.331, 0.7676, 0.4255], ["La", 0.4462, 0.6052, 0.299], ["N", 0.0005, 0.4486, 0.4555], ["La", 0.8003, 0.2223, 0.6086], ["La", 0.6182, 0.1356, 0.2233], ["O", 0.5745, 0.8867, 0.5157], ["La", 0.8088, 0.9967, 0.3626], ["O", 0.2158, 0.4979, 0.3412], ["O", 0.6267, 0.8739, 0.2995], ["La", 0.81, 0.4516, 0.5038], ["O", 0.8047, 0.218, 0.5167], ["La", 0.7648, 0.649, 0.3911], ["N", 0.0555, 0.6358, 0.7116], ["La", 0.8067, 0.243, 0.8359], ["La", 0.4397, 0.2905, 0.2813], ["N", 0.0374, 0.5389, 0.2417], ["La", 0.437, 0.326, 0.5066], ["N", 0.7387, 0.9769, 0.6183], ["O", 0.324, 0.0682, 0.5006], ["O", 0.5788, 0.0502, 0.85], ["O", 0.0228, 0.2787, 0.6608], ["O", 0.9585, 0.9162, 0.5337], ["La", 0.116, 0.3208, 0.4182], ["La", 0.6624, 0.3719, 0.7217], ["O", 0.6362, 0.637, 0.2305], ["La", 0.7586, 0.0334, 0.7184], ["La", 0.1577, 0.661, 0.8654], ["O", 0.9847, 0.0737, 0.2878], ["La", 0.4589, 0.9308, 0.3333], ["Be", 0.977, 0.0789, 0.8177], ["O", 0.9297, 0.2541, 0.3523], ["O", 0.6307, 0.5571, 0.4974], ["O", 0.2895, 0.2079, 0.3595], ["O", 0.4578, 0.9854, 0.6512], ["Be", 0.7236, 0.5554, 0.6297], ["O", 0.3283, 0.5936, 0.6605], ["O", 0.0059, 0.7674, 0.843], ["La", 0.3164, 0.8273, 0.7197], ["O", 0.2137, 0.8201, 0.309], ["O", 0.3141, 0.9153, 0.8892], ["O", 0.3595, 0.4016, 0.4366], ["O", 0.2818, 0.2342, 0.6092], ["O", 0.6444, 0.0526, 0.404], ["N", 0.5544, 0.8254, 0.7375], ["O", 0.1279, 0.1896, 0.7935], ["O", 0.2644, 0.0632, 0.2388], ["La", 0.1716, 0.1271, 0.7059], ["La", 0.8276, 0.0128, 0.5008], ["La", 0.101, 0.9637, 0.3198], ["O", 0.4341, 0.9136, 0.2337], ["O", 0.3711, 0.2631, 0.8713], ["O", 0.4934, 0.5605, 0.8013], ["O", 0.8464, 0.1438, 0.2161], ["O", 0.7391, 0.7423, 0.8444], ["O", 0.7254, 0.5388, 0.7837], ["O", 0.9938, 0.0707, 0.4268], ["N", 0.817, 0.6572, 0.579], ["O", 0.112, 0.9111, 0.6478], ["La", 0.1964, 0.4018, 0.5923], ["La", 0.2083, 0.0233, 0.8405], ["O", 0.5675, 0.2248, 0.563], ["La", 0.1075, 0.9539, 0.4589], ["O", 0.7224, 0.8217, 0.4311], ["O", 0.2154, 0.9726, 0.7559], ["La", 0.4816, 0.8082, 0.6009], ["La", 0.5334, 0.0597, 0.4793], ["La", 0.9408, 0.7484, 0.7504], ["N", 0.5298, 0.4848, 0.3477], ["La", 0.7412, 0.2902, 0.3733], ["Be", 0.6533, 0.6037, 0.8148], ["La", 0.8119, 0.8906, 0.2391], ["O", 0.9839, 0.7086, 0.4947], ["O", 0.639, 0.3582, 0.2219], ["La", 0.5482, 0.8127, 0.8281], ["Be", 0.6195, 0.3487, 0.6], ["O", 0.618, 0.303, 0.4514], ["La", 0.4882, 0.6792, 0.4588], ["O", 0.0358, 0.8087, 0.3906], ["O", 0.2486, 0.7885, 0.5799], ["N", 0.7582, 0.4133, 0.6362], ["La", 0.2817, 0.4106, 0.8422], ["La", 0.8823, 0.878, 0.6277], ["La", 0.1987, 0.8025, 0.2212], ["La", 0.5162, 0.6052, 0.7088], ["O", 0.0625, 0.4252, 0.8289], ["Be", 0.8981, 0.8216, 0.8565], ["La", 0.0184, 0.6383, 0.6231], ["Be", 0.3975, 0.3606, 0.3824], ["Be", 0.9104, 0.7565, 0.5331], ["Be", 0.6572, 0.576, 0.5561], ["O", 0.3469, 0.5941, 0.5354], ["O", 0.4232, 0.3351, 0.6959], ["La", 0.0745, 0.3289, 0.2754], ["N", 0.5711, 0.1618, 0.3083], ["O", 0.981, 0.81, 0.2326], ["O", 0.3103, 0.403, 0.2534], ["O", 0.9867, 0.9852, 0.8601], ["O", 0.7486, 0.6486, 0.6808], ["La", 0.1078, 0.631, 0.3675], ["La", 0.1828, 0.6643, 0.4994], ["O", 0.8316, 0.0653, 0.8096], ["O", 0.3039, 0.7424, 0.8013], ["O", 0.9318, 0.9592, 0.7178], ["N", 0.3447, 0.6198, 0.8932], ["N", 0.8006, 0.2743, 0.7491], ["O", 0.8598, 0.5273, 0.3439], ["H", 0.5867, 0.5705, 0.2032], ["H", 0.0355, 0.5038, 0.2041], ["H", 0.2003, 0.0762, 0.2169], ["H", 0.8817, 0.1809, 0.1822], ["H", 0.485, 0.0139, 0.8647], ["H", 0.4436, 0.2847, 0.8966], ["H", 0.433, 0.6271, 0.909], ["H", 0.3383, 0.9447, 0.9249]]}, "definitions": "The barrier for holes is the channel's valence edge less the insulator's, and that for electrons is the insulator's conduction edge less the channel's. By our own rule, the glass's valence edge passes over one filled level for every 20 anions, which in oxides usually puts it 0.2 to 0.7 eV under the highest, and with nitrogen can put it further. Its conduction edge passes over up to as many empty levels that are spread over fewer than ten atoms.", "notes_on_the_results": {"why_null": "Most of this design's stacks have no gap, so charge can cross their interfaces and pin the line-up. The mean barriers are left null, as are those of each stack with no gap."}, "run_times": ["r²SCAN and HSE06 on the channel in our DFT code, 2 runs (3 to 12 atoms): 22 to 28 s each on 16 vCPUs (AMD EPYC, Intel Xeon).", "melt, quench and vibrations of the glass with PET-MAD, 6 runs (100 atoms): 1,671 to 2,107 s each on 4 vCPUs (AMD EPYC).", "r²SCAN relaxation of the glass in our DFT code, 6 runs (100 atoms): 109 to 633 s each on 16 vCPUs (AMD EPYC).", "levels of the glass in our DFT code, once with HSE06 and twice with dielectric-dependent PBE0, 6 runs (100 atoms): 277 to 577 s each on 16 vCPUs (AMD EPYC).", "melt and quench of the film with PET-MAD, 16 runs (123 atoms): 926 to 7,064 s each on 4 vCPUs (AMD EPYC, Intel Xeon).", "relaxation of the sheet on the film with PET-MAD and D3, 16 runs (159 atoms): 321 to 2,666 s each on 4 vCPUs (AMD EPYC, Intel Xeon).", "r²SCAN+rVV10 relaxation of the stack in our DFT code, 16 runs (159 atoms): 98 to 328 s each on 16 vCPUs (AMD EPYC, Intel Xeon)."]}